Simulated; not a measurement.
{"property": "adsorption energy", "adsorbate": "SiH2(NMe2)2", "adsorbate_name": "bis(dimethylamino)silane", "adsorbate_formula": "C4H14N2Si", "surface": "bare monoclinic HfO₂(-111)", "series": ["Adsorption of the dimethylaminosilanes on bare monoclinic HfO₂(-111), changing the number of amino groups", "Adsorption of the disubstituted silanes, SiH2X2, on bare monoclinic HfO₂(-111), changing the group X", "Adsorption of SiH2(NMe2)2 on bare oxides, changing the oxide", "Adsorption of SiH2(NMe2)2 on monoclinic HfO₂(-111), changing how the surface is ended"], "definition": "The energy of the slab with one adsorbate, less those of the relaxed clean slab and the free adsorbate, so that a negative one means binding. It has no zero-point, thermal or spin–orbit term.", "method": "Plane-wave PAW DFT, with a dipole correction and Gaussian smearing of 0.01 eV, extrapolated to none. r²SCAN+rVV10 relaxed the slabs at a cutoff of 570 eV with the Γ point. rev-vdW-DF2, RPBE-D3, HSE06-D3 and ωB97M-V are self-consistent single points on those structures, at 510 eV (570 for ωB97M-V). D3 is the dftd3 library's, with zero damping for RPBE and Becke–Johnson damping for HSE06. The free adsorbate is in a box, at Γ, relaxed from a conformer that the learned potential OrbMol chose. The DFT code's cutoffs are the middle of a smooth edge, and its single points have its search for lower electronic states. The slab's runs have no spin, and that with the adsorbate was tested for a magnetic state.", "slab": "The slab was cut from the bulk crystal, with 3 trilayers, of which the lowest is held. Its back is bare and relaxed. Its cell has 72 O and 36 Hf, and one adsorbate on one side, which is 0.76 per nm².", "search": "The learned potential PET-MAD with D3 and another learned potential proposed poses from 240 starts and 48 further moves. DFT took a few steps in 10 trials, and went on to relax 3. The search was for the whole molecule, and didn't look for its reactions, whose products may lie much lower. Starts were put in contact, so a barrier may lie between the gas and a structure here.", "known_errors": "Against 25 measured energies of small molecules on bare MgO, TiO₂ and ZnO, r²SCAN+rVV10 passed our check. It missed them by 0.12 eV on average (20% of their mean), always binding too strongly, and changes between like cases by 0.08 eV (23%). The other methods' errors in the energies were 9% in rev-vdW-DF2, 17% in RPBE-D3, 24% in HSE06-D3 and 19% in ωB97M-V. None of those adsorbates had Si, so this case counts as unchecked. In 76 adsorptions of molecules on silicon and, less often, its oxide and nitride, mostly weak ones, the mean differences from our values corrected to CCSD(T) were 8% (0.05 eV) for r²SCAN+rVV10, 10% for rev-vdW-DF2, 12% for ωB97M-V, 15% for RPBE-D3 and 17% for HSE06-D3. In 70 random cases, two searches that were at least as thorough as this one differed by over 0.05 eV in five (by up to 1.2 eV, or about 50%), and in a sixth only one of them found a minimum with the molecule whole. So a lower structure is missed in a few per cent or more. In 25 cases, 1.3 to 2 times the area moved the energy by 0.02 eV on average (1%), and 0.19 at most. In 27 cases on nine crystalline faces, a slab half as thick again moved it by 0.01 eV on average (1%) and 0.08 at most, but on rutile TiO₂(110) the thickness moved it by up to 0.3 eV (12%).", "adsorption_energy_eV": {"r²SCAN+rVV10": -2.37, "rev-vdW-DF2": -1.9, "RPBE-D3": -1.74, "HSE06-D3": -2.46, "ωB97M-V": -2.53}, "agreement": "The 5 functionals agree on the sign. They span 0.79 eV, or 33% of r²SCAN+rVV10's value.", "log10_of_the_desorption_rate_per_s": {"about": "Only an estimate, which takes the binding energy for the barrier. Its prefactor of 1e16 per second is assumed, and could be off by two or three powers of ten. Each 0.1 eV of error in the energy is about another, and r²SCAN+rVV10 mostly binds too strongly, so the true rate is probably higher, and may lie outside the range. A reaction may come first.", "150 °C": {"r²SCAN+rVV10": -12, "range_over_the_functionals": [-14, -5]}, "300 °C": {"r²SCAN+rVV10": -5, "range_over_the_functionals": [-6, 1]}}, "in_r²SCAN+rVV10": {"geometry": {"about": "A bond here is a distance within 0.4 Å of the sum of two covalent radii, or 0.3 Å with H.", "binding": "2 of its N are each bonded to 1 Hf of the surface; its Si is bonded to 1 O of the surface.", "bonds_to_the_surface": {"adsorbate N (which had bonds to 2 C and 1 Si) to surface Hf (which had bonds to 6 O)": {"ang": [2.26, 2.39], "bond_index_ICOBI": [0.48, 0.4]}, "adsorbate Si (which had bonds to 2 H and 2 N) to surface O (which had bonds to 2 Hf)": {"ang": [1.76], "bond_index_ICOBI": [0.59]}}, "height_of_its_lowest_N_over_the_outermost_O_ang": 1.03, "its_most_changed_bonds_free_and_adsorbed_ang": {"Si–N": [[1.712, 1.931], [1.712, 1.915]], "C–N": [[1.446, 1.48], [1.446, 1.469], [1.448, 1.465], [1.448, 1.463]]}, "largest_move_in_the_slab_but_for_H_ang": {"O": 0.44}, "shortest_distance_to_its_periodic_images_ang": 4.73}, "parts_of_the_energy_eV": {"straining_the_slab": 1.37, "straining_the_adsorbate": 3.23, "between_its_periodic_images_without_the_slab": 0.0, "joining_the_two_in_those_shapes": -6.97}, "rVV10's_term_within_the_whole_eV": -0.79, "bader_charges_e": {"net_on_the_adsorbate's_atoms": 0.18, "at_its_closest_bonds_before_and_after": {"adsorbate N (which had bonds to 2 C and 1 Si)": [-1.54, -1.4], "surface Hf (which had bonds to 6 O)": [2.69, 2.7], "adsorbate Si (which had bonds to 2 H and 2 N)": [3.02, 3.04], "surface O (which had bonds to 2 Hf)": [-1.25, -1.49]}}, "dipole_of_the_free_adsorbate_debye": 0.91, "shift_of_the_vacuum_level_on_adsorption_eV": -0.32, "other_relaxed_structures": [{"binding": "2 of its N are each bonded to 1 Hf of the surface; its Si is bonded to 1 O of the surface; 1 of its H is bonded to 1 Hf of the surface.", "closest_bonds": ["adsorbate N (which had bonds to 2 C and 1 Si) to surface Hf (which had bonds to 6 O), 2.39 Å", "adsorbate N (which had bonds to 2 C and 1 Si) to surface Hf (which had bonds to 6 O), 2.39 Å"], "energy_from_the_same_zero_eV": -2.36}], "structure": {"about": "In Å, from the slab's nearest atom, with z along the outward normal.", "cell_ang": [[11.87, 0.0, 0.0], [-4.945, 11.033, 0.0], [0.0, 0.0, 30.0]], "adsorbate": ["Si -0.99 -0.48 1.37", "H -0.02 -0.45 2.52", "H -2.32 -0.80 1.97", "C -0.61 2.25 1.95", "N -1.57 1.35 1.30", "C -2.90 1.59 1.87", "H 0.40 2.04 1.59", "H -0.86 3.29 1.74", "H -0.62 2.10 3.04", "H -3.18 2.64 1.75", "H -3.65 0.97 1.38", "H -2.93 1.33 2.94", "C 0.50 -2.83 1.14", "N -0.88 -2.36 0.97", "C -1.69 -3.12 1.96", "H 0.60 -3.89 0.87", "H 1.21 -2.21 0.59", "H 0.82 -2.76 2.19", "H -2.75 -2.91 1.82", "H -1.41 -2.85 2.98", "H -1.52 -4.19 1.82"], "nearest_atoms_of_the_slab": ["O 0.00 0.00 0.00", "Hf -1.47 1.36 -0.96", "Hf -1.94 -2.66 -1.14", "O -0.73 -4.44 -1.08", "Hf 1.16 -3.89 -1.57", "O -2.53 3.23 -0.60", "O 0.01 -2.11 -1.64", "O -2.58 -0.58 -0.64", "O -0.06 2.90 -0.96", "O 3.06 -0.54 -0.52", "O -3.17 -4.25 -0.52", "Hf 1.24 -0.50 -1.61", "O 3.06 -4.30 -0.67", "O 2.42 -2.31 -2.23", "Hf -4.46 -0.21 -1.52", "O -5.46 4.08 -0.08", "O -5.58 1.58 -1.24", "Hf -1.30 4.73 -1.27", "Hf -2.04 -6.08 -1.00", "Hf 4.26 -2.43 -0.98", "Hf -4.40 3.27 -1.53", "O -3.22 1.38 -2.20", "O 1.58 -5.87 -2.06", "Hf 1.83 3.45 -1.53", "O -6.10 -3.31 -0.07", "O 0.71 5.24 -1.23"]}}, "orbital_levels_from_the_vacuum_eV": {"about": "A thin slab's edges differ from a thick crystal's, and may be those of either face. An empty level within 1.2 eV of the vacuum is left out.", "r²SCAN+rVV10": {"clean_slab_over_the_whole_zone": {"highest_filled": -6.84, "lowest_empty": -2.36}, "free_adsorbate": {"highest_filled": -5.19}, "clean_slab_on_the_mesh": {"highest_filled": -6.86, "lowest_empty": -2.3}, "with_the_adsorbate_on_the_mesh": {"highest_filled": -5.91, "lowest_empty": -2.02, "shares_of_those_on_the_adsorbate": [0.87, 0.02]}}, "HSE06": {"clean_slab_over_the_whole_zone": {"highest_filled": -7.52, "lowest_empty": -1.91}, "free_adsorbate": {"highest_filled": -5.87}, "with_the_adsorbate_on_the_mesh": {"highest_filled": -6.49, "lowest_empty": -1.59, "shares_of_those_on_the_adsorbate": [0.88, 0.05]}}}, "runs_below": "They are those on the slab with its adsorbate, and any that ran out of memory. The references' had like inputs, and are left out with their warnings. The first steps were stopped after six on purpose, which the DFT code can call a failure.", "run_times": ["relaxations with a learned potential, and not DFT (129 atoms): 41 s on one shared H100.", "search for poses with the learned potential PET-MAD-S 1.6.0 and D3 (129 atoms): 1,477 s on 16 vCPUs (AMD EPYC).", "r²SCAN+rVV10 first steps from several poses in the DFT code, 3 runs (129 atoms): 326 to 1,879 s each on 8 vCPUs (AMD EPYC, Intel Xeon).", "r²SCAN+rVV10 relaxation, 3 runs (129 atoms): 88 to 377 s each on 8 vCPUs (AMD EPYC, Intel Xeon).", "run in the DFT code that needed more memory, 3 runs: 228 to 1,623 s each on 8 vCPUs (AMD EPYC, Intel Xeon).", "r²SCAN+rVV10 single point, 2 runs (129 atoms): 234 to 354 s each on 16 vCPUs (AMD EPYC).", "rev-vdW-DF2 and RPBE single points (129 atoms): 67 s on 8 vCPUs (AMD EPYC).", "HSE06 single point (129 atoms): 2,065 s on 8 vCPUs (Intel Xeon).", "ωB97M-V single point (129 atoms): 1,606 s on 16 vCPUs (AMD EPYC)."]}